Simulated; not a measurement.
{"formula": "Zr3IrGa3", "space_group": "Cmcm", "property": "orbital make-up of the electronic states", "method": {"name": "r²SCAN, with Löwdin's projections of the states", "program": "our DFT code", "known_error": "In our tests on 61 crystals, our DFT code and VASP agreed within 0.05 eV on a centre and 1 point on a share nine times in ten, but another choice of orbitals often changes a share by 10 to 60% of itself, and typically moves a centre by 0.1 eV, or by 0.3 for an early metal's d and 0.7 for a metal's p."}, "notes": ["Our DFT code projects the states on free atoms' orbitals, made orthogonal by Löwdin's method, and our own script averages over energy, so counts and shares are approximate.", "A shell's centre is the mean energy of the middle 80% of its filled states, over all its element's atoms, and its marks are the means around their 10% and 90% points. Its count includes its share of the bonds, so a formally empty shell has one too.", "Energies are from the Fermi level, and states are counted down to −12 eV, or −17 for Zr 4d, Ga 4s and Ga 4p. A shell may have gaps between its marks, so its centre is a mean and needn't be a level. Weight in a distant band can pull a mark far out, and the centre too.", "Densities of states are of both spins, and are converged to about 5%, except beside narrow peaks and in dips. Those at the Fermi level are averaged over about 0.1 eV, so beside a steep edge they take in its tail.", "The rest of the states lies in shells that aren't named, such as most elements' outer s, or in no orbital, as between the atoms. Most metals' empty p shells aren't projected on, so their neighbours' counts and shares take in part of that weight.", "These states are calculated without spin–orbit coupling, which would split Ir 5d."], "structure": {"cell": {"a": 3.767, "b": 10.172, "c": 13.24}, "sites": [["Zr", "4c", 0, 0.0074, 0.25], ["Zr", "8f", 0, 0.3092, 0.0969], ["Ir", "4a", 0, 0, 0], ["Ga", "4c", 0, 0.7385, 0.25], ["Ga", "8f", 0, 0.4097, 0.6028]], "relaxed_in": "r²SCAN", "starting_structure": "a calculated one from the Alexandria database"}, "values": {"filled_shells": {"Zr 4d": {"electrons_per_atom": 3.0, "centre_eV": -1.83, "lower_mark_eV": -5.4, "upper_mark_eV": -0.3}, "Ir 5d": {"electrons_per_atom": 7.9, "centre_eV": -3.06, "lower_mark_eV": -4.7, "upper_mark_eV": -1.3}, "Ga 4s": {"electrons_per_atom": 1.1, "centre_eV": -7.14, "lower_mark_eV": -9.2, "upper_mark_eV": -3.2}, "Ga 4p": {"electrons_per_atom": 2.4, "centre_eV": -2.9, "lower_mark_eV": -6.7, "upper_mark_eV": -0.8}}, "states_at_the_fermi_level_per_eV_per_atom": 0.56, "mean_states_per_eV_per_atom_in_ranges_from_the_fermi_level": {"−1.5 to 0 eV": 0.75, "−0.3 to 0 eV": 0.63, "0 to 0.3 eV": 0.66, "0 to 1.5 eV": 0.53}, "shares_at_the_fermi_level_percent": {"Zr 4d": 67, "Ga 4p": 14, "Ir 5d": 13, "Ga 4s": 1, "the rest": 5}, "states_at_the_fermi_level_per_eV_per_atom_of_its_element": {"Zr 4d": 0.87, "Ir 5d": 0.5, "Ga 4s": 0.015, "Ga 4p": 0.18}}, "ground_state": {"method": "r²SCAN", "program": "our DFT code", "energy_above_hull_meV_per_atom": 68, "magnetic_order": "none"}, "notes_on_the_results": {"notes": ["Within 1.5 eV of the Fermi level the density of states, per eV and atom and averaged over about 0.1 eV, is highest (0.91) at the lower end of that range. Within 1.5 eV of the Fermi level it is lowest (0.44) at +0.90 eV."]}, "run_times": {"this_property": ["Our DFT code, r²SCAN single point with density of states (14 atoms, 300 k-points, 1,805-point k-mesh for the density of states): 42 s on 16 vCPUs (AMD EPYC)."]}}